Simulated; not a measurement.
{"formula": "Mg3CdBr8", "space_group": "R-3m", "property": "one free layer's structure and bands, and the energy to peel it off the crystal", "method": {"name": "r²SCAN+rVV10, with HSE06 for the gap that is marked so", "program": "dft", "known_error": "In our tests its exfoliation energies lay within the wide scatter of measurements for three crystals and 35% under the one measurement for a fourth, the gaps of 11 monolayers were on average a fifth narrower than tunnelling spectra give on a substrate (which itself narrows them), and the ionisation energies of three dichalcogenides were within 0.15 eV of the usual values on a substrate, so that with the narrow gaps their affinities came out 0.4 to 0.6 eV too large, while wide-gap BN's ionisation energy was 1.5 eV too small. Those tests were all without HSE06."}, "notes": ["The layer's values leave out spin–orbit coupling.", "The shortest contact between the crystal's layers is Br–Br.", "The layer was relaxed with about 14 Å of vacuum between its images, keeping its symmetry, and wasn't tested for distortions or unstable vibrations. Its cell is converged to about 0.3% by its stress, with any steps made between relaxations in fixed cells.", "The space group and the ground state are the bulk crystal's, as are the sizes of the errors in the later notes, though their warnings about the method hold for the layer too.", "The remaining notes are on the crystal's structure and ground state.", "The gap of a halide in r²SCAN+rVV10 is typically 25 to 35% too narrow, by our tests."], "caution": "Some of these results are doubtful; see the notes after them.", "structure": {"free_layer": {"layer_group_in_its_standard_setting": "p-3m1", "cell": {"a": 7.743, "b": 7.743, "gamma": 120.0}, "columns": ["element", "x", "y", "height_Å"], "atoms": [["Mg", 0.0, 0.5, 0.0], ["Mg", 0.5, 0.0, 0.0], ["Mg", 0.5, 0.5, 0.0], ["Cd", 0.0, 0.0, 0.0], ["Br", 0.3432, 0.1716, -1.527], ["Br", 0.8284, 0.1716, -1.527], ["Br", 0.8284, 0.6568, -1.527], ["Br", 0.3333, 0.6667, -1.492], ["Br", 0.6667, 0.3333, 1.492], ["Br", 0.1716, 0.3432, 1.527], ["Br", 0.1716, 0.8284, 1.527], ["Br", 0.6568, 0.8284, 1.527]], "relaxed_in": "r²SCAN+rVV10"}, "bulk_crystal": {"cell": {"a": 7.743, "c": 18.864}, "sites": [["Mg", "9d", 0.5, 0, 0.5], ["Cd", "3b", 0, 0, 0.5], ["Br", "6c", 0, 0, 0.246], ["Br", "18h", 0.1618, 0.8382, 0.0859]], "relaxed_in": "r²SCAN+rVV10", "starting_structure": "a calculated one from the Alexandria database"}}, "values": {"exfoliation_energy_meV_per_Å2": 11.7, "exfoliation_energy_meV_per_atom": 50, "layer_band_gap_eV": 4.22, "layer_gap_is_direct": null, "layer_least_direct_gap_eV": 4.31, "layer_least_direct_gap_at": "Γ", "layer_band_gap_hse06_eV": 4.87, "layer_ionisation_energy_eV": 7.57, "layer_electron_affinity_eV": 3.35, "layer_magnetic_order": "none", "layer_thickness_between_outermost_nuclei_Å": 3.05, "layer_strain_when_freed_percent": 0.0, "layer_spacing_in_the_crystal_Å": 6.29, "shortest_contact_between_layers_Å": 3.9}, "ground_state": {"method": "r²SCAN+rVV10", "program": "dft", "energy_above_hull_meV_per_atom": 5, "magnetic_order": "none"}, "notes_on_the_results": {"notes": ["The layer's gap comes out indirect, with its valence top at M and its conduction bottom at Γ, but by under 0.1 eV, too little for the method to settle.", "In HSE06, by the DFT code, at the same positions and without spin–orbit coupling, the layer's gap is 4.87 eV, direct or nearly so. The crystal's gap in HSE06 is 4.47 eV.", "The remaining notes are on the crystal's structure and ground state.", "The crystal's relaxation began in space group C2/m with 12 atoms in the primitive cell, and ended within 0.03 Å of the higher symmetry of space group R-3m."]}, "run_times": {"this_property": ["r²SCAN+rVV10 single point, 8 runs (12 atoms): from 12 s to 19 s (both of those: 45 k-points) on 4 vCPUs (Intel Xeon), summing to 1.9 min.", "r²SCAN+rVV10 relaxation in a fixed cell, 2 runs (12 atoms, 9 k-points, cell with vacuum, 4 steps): 20 to 21 s each on 4 vCPUs (Intel Xeon).", "r²SCAN+rVV10 single point with band energies, 3 runs (12 atoms, 9 k-points, cell with vacuum): from 17 s (bands at 45 k-points) to 44 s (bands at 38 k-points) on 16 vCPUs (Intel Xeon), summing to 78 s.", "HSE06 single point with band energies (12 atoms, 9 k-points, bands at 2 k-points, cell with vacuum): 32 s on 16 vCPUs (Intel Xeon).", "HSE06 single point (12 atoms, 16 k-points): 9 s on 16 vCPUs (Intel Xeon).", "Together these used 42 vCPU-minutes."]}}